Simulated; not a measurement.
{"formula": "Sr2CaLaS4", "space_group": "P2/m", "property": "Bader charges", "method": {"name": "r²SCAN+rVV10, with Bader's analysis of the density", "program": "our DFT code", "known_error": "In our tests on over 100 crystals, our DFT code's and VASP's mean charges of an element differed by 0.01 e in the median, and by about 0.3 e at most, in perchlorates, where our DFT code's match a calculation with all the electrons."}, "notes": ["A Bader charge is not an oxidation state: in a salt it's usually smaller, and in an alloy it also counts how the atoms share the space.", "Our own script averages the atoms' charges, and gives any maximum of the density on a bond between two like atoms of a non-metal or metalloid to those atoms.", "Electrons between the atoms, as in an electride, count as an atom's unless the density has a maximum there."], "values": {"mean_charges_e": {"Sr": 1.46, "Ca": 1.49, "La": 1.73, "S": -1.54}, "mean_basin_volumes_Å3": {"Sr": 18.6, "Ca": 13.8, "La": 22.1, "S": 32.7}}, "structure": {"cell": {"a": 7.199, "b": 4.151, "c": 7.232, "beta": 109.34}, "sites": [["Sr", "1a", 0, 0, 0], ["Sr", "1e", 0.5, 0.5, 0], ["Ca", "1f", 0, 0.5, 0.5], ["La", "1g", 0.5, 0, 0.5], ["S", "2m", 0.2431, 0, 0.7383], ["S", "2n", 0.2484, 0.5, 0.2578]], "relaxed_in": "r²SCAN+rVV10", "starting_structure": "a calculated one from the Alexandria database"}, "ground_state": {"method": "r²SCAN+rVV10", "program": "our DFT code", "energy_above_hull_meV_per_atom": 47, "magnetic_order": "none"}, "run_times": {"this_property": ["Our DFT code, r²SCAN+rVV10 single point with Bader charges (8 atoms, 420 k-points): 11 s on 16 vCPUs (AMD EPYC)."]}}